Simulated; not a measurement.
{"formula": "HfFe2", "space_group": "P6_3/mmc", "property": "Bader charges", "method": {"name": "r²SCAN, with Bader's analysis of the density", "program": "our DFT code", "known_error": "In our tests on over 100 crystals, our DFT code's and VASP's mean charges of an element differed by 0.01 e in the median, and by about 0.3 e at most, in perchlorates, where our DFT code's match a calculation with all the electrons."}, "notes": ["A Bader charge is not an oxidation state: in a salt it's usually smaller, and in an alloy it also counts how the atoms share the space.", "Our own script averages the atoms' charges, and gives any maximum of the density on a bond between two like atoms of a non-metal or metalloid to those atoms.", "Electrons between the atoms, as in an electride, count as an atom's unless the density has a maximum there.", "The values leave out spin–orbit coupling.", "The remaining notes are on the crystal's structure and ground state.", "r²SCAN puts the magnetic metals Cr, Fe and Co too low in energy beside many of their compounds, so one that has been made can seem unstable, most of all where that element is among its competing phases.", "r²SCAN can give a metal moments that are too large, or that the real one lacks, and can choose the wrong order."], "structure": {"cell": {"a": 4.978, "c": 16.24}, "sites": [["Hf", "4e", 0, 0, 0.0941], ["Hf", "4f", "1/3", "2/3", 0.1561], ["Fe", "4f", "1/3", "2/3", 0.6243], ["Fe", "6g", 0.5, 0, 0], ["Fe", "6h", 0.8342, 0.6684, 0.25]], "relaxed_in": "r²SCAN", "starting_structure": "a calculated one from the Materials Project"}, "values": {"mean_charges_e": {"Hf": 1.3, "Fe": -0.65}, "mean_basin_volumes_Å3": {"Hf": 14.5, "Fe": 14.6}}, "ground_state": {"method": "r²SCAN", "program": "our DFT code", "energy_above_hull_meV_per_atom": 8, "magnetic_order": "ferrimagnetic"}, "notes_on_the_results": {"notes": ["The remaining notes are on the crystal's structure and ground state.", "The crystal lies 8 meV per atom above another structure of this formula, one from the Materials Project in space group Fd-3m."]}, "run_times": {"this_property": ["Our DFT code, r²SCAN single point with Bader charges (24 atoms, 300 k-points, spin-polarised): 46 s on 16 vCPUs (AMD EPYC)."]}}